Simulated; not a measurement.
{"formula": "Y3NiGa5", "space_group": "P-62m", "property": "optical response and colour of a metal", "method": {"name": "r²SCAN", "program": "dft", "known_error": "In our tests on 21 metals, its reflectance near 633 nm missed the measured one by 4 percentage points in the median, but by 19 to 28 in copper, TiN and AuAl₂, and in an earlier test by 38 in VN."}, "notes": ["The spectrum is that of independent particles, without local fields or spin–orbit coupling. The free electrons' damping isn't calculated, but taken as 0.1 eV. The transitions between bands are smeared by 0.1 eV, and their lifetimes, which would smooth peaks and dips, are left out.", "A reflectance is a flat surface's at normal incidence, and the colour is that of its mirror reflection in daylight. They and ε are means over polarisations. The film is free-standing and has that mean ε, and the sunlight is AM1.5G. The sphere is far smaller than the wavelength, and a value for a range is a mean over photon energy. The dip is the lowest clear local minimum from 390 to 750 nm, and its place is only rough.", "The lowest plasmon is taken as the first energy at which ε₁ rises through zero with an ε₂ under 2, or under 5 if that zero is sharp. The strongest peak of energy loss can lie far higher. Over 8 eV ε₁ often grazes zero, so the plasmon can be many eV wide, and another zero could have counted. Its energy hasn't been tested against measurement."], "structure": {"cell": {"a": 6.872, "c": 4.206}, "sites": [["Y", "3f", 0.4038, 0, 0], ["Ni", "1a", 0, 0, 0], ["Ga", "2d", "1/3", "2/3", 0.5], ["Ga", "3g", 0.7659, 0, 0.5]], "relaxed_in": "r²SCAN", "starting_structure": "a calculated one from the Open Quantum Materials Database"}, "values": {"unscreened_plasma_energy_of_free_electrons_eV": 2.69, "least_unscreened_plasma_energy_over_polarisations_eV": 2.51, "polarisation_of_plasmon_and_onset": "none, as they are those of the mean ε", "lowest_plasmon_eV": 14.33, "interband_onset_eV": null, "reflectance_percent": {"450 nm": 54, "550 nm": 50, "633 nm": 57, "650 nm": 56}, "permittivity_at_633_nm": {"ε1": 2.3, "ε2": 27}, "dip_in_reflectance": {"wavelength_nm": 420, "reflectance_percent": 48}, "interband_ε2": {"0.5 eV": 32, "0.75 eV": 27, "1 eV": 24, "1.25 eV": 25, "1.5 eV": 34, "2 eV": 25, "3 eV": 17, "5 eV": 8.1}, "colour_CIELAB": {"L*": 77, "a*": 5, "b*": -1, "C*": 5}, "sunlight_absorbed_by_an_opaque_piece_percent": 45, "daylight_through_a_10_nm_film_percent": 22, "width_of_hyperbolic_range_eV": 0.0, "absorption_of_a_small_sphere_in_water_um2_per_um3": {"400 to 700 nm": 12, "700 to 1350 nm": 3.8}, "mean_interband_ε2_from_800_to_2500_nm": 28}, "ground_state": {"method": "r²SCAN", "program": "dft", "energy_above_hull_meV_per_atom": 12, "magnetic_order": "none"}, "notes_on_the_results": {"notes": ["The free electrons' plasma energy is 2.69 eV (2.8 across c and 2.5 along c). The mean ε₁ first rises through zero at 0.51 eV, but with an ε₂ of 37 that is too damped to count as a plasmon. The lowest zero that is sharp, or has little loss, is the plasmon at 14.33 eV.", "Up to 8 eV, the mean ε₂ of the transitions between bands has a local peak of 35 at 1.6 eV. It is already over 1 at 0.3 eV, the lowest energy that is looked at, so no onset is given. A clear window, in which it stays under 1 just above the plasmon, is looked for only where the plasmon lies under 5 eV.", "At 633 nm, depending on the polarisation, it reflects 59% across c and 51% along c, a contrast of 8 points.", "The absorption of a small sphere of it in water has no strong, clear peak between 0.5 and 5 eV, but rises to 66 μm² per μm³ by 5 eV. The sphere's plasmon needs ε₁ near −3.5 and a small ε₂.", "From 3.51 eV to 4.29 eV, ε₁ is negative for one polarisation and positive for another, and that is the widest of several such stretches. But to count as hyperbolic it has to be larger in size than ε₂ in both, and no such range is 0.05 eV wide. Within that stretch it comes nearest at 4.08 eV, where ε is −4.6 + 12i across c and 3.2 + 12i along c."]}, "run_times": {"this_property": ["r²SCAN single point with independent-particle optics (9 atoms, 490 k-points, 131 bands, k·p interpolation between the k-points): 89 s on 4 vCPUs (AMD EPYC)."]}}